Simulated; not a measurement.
{"formula": "Ba2GdCu3O7", "space_group": "Pmmm", "property": "magnetic ground state among collinear orders", "method": {"name": "r²SCAN", "program": "dft", "known_error": "On compounds whose moments are Gd's in our tests, it told rightly whether a magnet has a net moment or is an antiferromagnet in 74 of 88, and gave a net moment to 14 of the 68 antiferromagnets. Its competing phases and elements may have used one too. Put on one zero, their energies agreed within 0.13 meV per atom in nine of ten, but about one magnetic run in fifty ended in another state."}, "notes": ["The moments are spins alone, and a site's is that within a sphere whose radius is about 0.4 of its atom's shortest bond.", "A label such as Cu2 counts that element's sites, in the structure's order.", "Without a U, r²SCAN can turn an insulating oxide or halide with moments into a metal.", "r²SCAN can give a metal moments that are too large, or that the real one lacks, and can choose the wrong order."], "caution": "Some of these results are doubtful; see the notes after them.", "values": {"magnetic_order": "antiferromagnetic", "kind_of_order_is_decided_in_this_method": true, "net_moment_μB_per_formula_unit": 0.0, "site_moments_μB": {"Gd": [6.88, -6.88], "Cu2": [0.41, -0.41]}, "list_of_orders": [{"order": "the ground state's order (spins opposed in all of the Cu2–Cu2 pairs at 3.46 Å, all at 3.83 Å, all at 3.89 Å, all of the Gd–Gd pairs at 3.83 Å and all at 3.89 Å)", "energy_meV_per_magnetic_atom": -44}, {"order": "spins opposed in none of the Cu2–Cu2 pairs at 3.46 Å, all at 3.83 Å, all at 3.89 Å, all of the Gd–Gd pairs at 3.83 Å and all at 3.89 Å", "energy_meV_per_magnetic_atom": -42}, {"order": "parallel spins (0.1 μB on Cu)", "energy_meV_per_magnetic_atom": 0}]}, "structure": {"cell": {"a": 3.838, "b": 3.88, "c": 11.662}, "sites": [["Ba", "2q", 0, 0, 0.3187], ["Gd", "1a", 0, 0, 0], ["Cu", "1h", 0.5, 0.5, 0.5], ["Cu", "2t", 0.5, 0.5, 0.1479], ["O", "1d", 0.5, 0, 0.5], ["O", "2r", 0, 0.5, 0.1254], ["O", "2s", 0.5, 0, 0.1253], ["O", "2t", 0.5, 0.5, 0.3416]], "relaxed_in": "r²SCAN", "starting_structure": "a calculated one from the Materials Project"}, "ground_state": {"method": "r²SCAN", "program": "dft", "energy_above_hull_meV_per_atom": 6}, "notes_on_the_results": {"notes": ["By their coarse meshes of k-points, the list's energies can be several meV off.", "Spins are opposed in all of the Gd–Gd pairs at 3.84 Å and in all at 3.88 Å. The spins form alternating (111) layers, 2.7 Å apart. The pairs of Cu spins that O bridges at over 140° are Cu–O–Cu at 3.84 Å (164°) and 3.88 Å (165°), all opposed.", "This is the lowest state found from 12 collinear starts. The list's distances and energies, per Gd, are from rougher runs with fewer k-points, on the structure relaxed from parallel spins. With the two compared states relaxed and with the full k-points, this state lies 54 meV per Gd below parallel spins. The list leaves out further states, from +0.1 up."]}}